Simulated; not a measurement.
{"step": "O2* → 2 O*", "covered_by": "O*, 16 in the cell, or 12.9 a nm²", "face": "tetragonal WSi₂(112)", "about": "Part of a network of reactions for the thermal atomic layer deposition of WSi2 on itself. The slab was cut from the crystal at rev-vdW-DF2's lattice (a = 3.226, c = 7.858 Å), and is 8.4 Å thick, with its lowest 57% of atoms held and Si outermost. In rev-vdW-DF2 it had the lowest surface energy of 19 endings of 9 low-index faces that aren't polar, each in its smallest cell, at chemical potentials midway between those of the film's equilibria with its two neighbouring solids. In rev-vdW-DF2's tests of this slab with Cl, CO and an adatom, a finer k-mesh than the energies' moved an energy of adsorption by up to 0.005 eV (0.3%), a wider cell (where the site was the same) by 0.04 eV (2.4%), and more held layers by 0.09 eV (5.5%), where the percentages are of those energies' mean size. Its outer atoms shift off their symmetric places, in patterns that lie within 0.02 eV a cell of one another. The film is taken to be this form of the crystal, though it may grow in another, or be amorphous.", "method": "Plane-wave PAW DFT in our DFT code. rev-vdW-DF2 made the structures and vibrations, from starts that learned potentials proposed, and r²SCAN+rVV10, optB88-vdW and RPBE are single points on those structures. optB88-vdW is close kin to rev-vdW-DF2, so their agreement shows little. RPBE has no dispersion, so it binds large fragments too weakly, to the slab and to each other. A star marks what is adsorbed. Energies are electronic, with no zero-point energy unless they say so. PET-MAD ran with D3 dispersion. The slab is W24Si60, with its lowest 48 atoms held, in a cell of 1.24 nm² by 22.5 Å, with a dipole correction. Its k-mesh is 2×2 shifted for structures and 3×3 for energies, which are extrapolated from a Gaussian smearing of 0.2 eV. Each energy had a search for lower electronic states. rev-vdW-DF2's also tested for a magnet, and the other methods have spin only where it found one. In a bond or a structure the slab's atoms are marked (s) and the layer's (l), and z is from the slab's highest atom under the layer alone. Atoms count as bonded within 1.22 times the sum of their covalent radii plus 0.1 Å, and hollows of different stacking aren't told apart. Wavenumbers are with the slab held still, so by the reduced mass the stretch of a bond to one of its atoms is too low, by up to about half where that atom is much the lighter. The layer is held still too, so the stretch of a heavy atom's bond to one of its light atoms can be several times too low. The layer's copies are spectators, and whatever the equation names is added to them. Every structure has that same count, which stay whole on the slab but are arranged anew, and its energy is taken against the layer alone, as its own search arranged it, which needn't be the lowest way. What is added can squeeze the spectators into the rest of a small cell, which can cost more than on a wide face at this coverage. Only a metal atom that is added, bare or in a complex, may bond to spectators, and not if one of its ligands is their like. Any other bond to one counts as another species, and so as another step. Whether such a layer would form, or last at a process's temperature, isn't tested here. Each reactant and product is at its lowest found, in a cell of its own with the whole layer. But O2* was sought by landing the free molecule, so a lower form may lie behind a barrier. A path may pass through such a form, and the values still count from the given one.", "the_layer_alone_in_rev-vdW-DF2": {"copies_by_their_bonds": {"O to 2 Si": 12, "O to 2 Si and 1 W": 3, "O to 1 Si and 1 W": 1}, "copies_under_a_slab_atom": 3, "it_rebuilds_the_face": "It moves atoms of the slab by up to about 1.7 Å."}, "search": "The learned potential PET-MAD began 18 scans and 40 guesses with the bonds half made, tried tops in 64 further arrangements of the spectators, and refined the lowest. DFT tried 2 of its lowest paths, and a lower one may exist. Moves between sites, of the spectators too, are taken to be faster than the step.", "known_errors": ["Against 15 barriers of small molecules on Ru, Rh, Ir and NiAl, derived from measurements (three are those of functionals that match molecular beams, one of them RPBE), the mean absolute error was 0.41 eV (46% of the mean size) in rev-vdW-DF2, 0.50 (55%) in r²SCAN+rVV10, 0.35 (39%) in optB88-vdW and 0.16 (18%) in RPBE. On average rev-vdW-DF2 put the 7 from the gas 0.56 eV (77%) too low, the 5 splittings on the surface 0.29 eV (31%) too low and the 3 recombinations 0.28 eV (22%) too high. In rev-vdW-DF2, 29 differences between them of over 0.2 eV (0.87 on average) were 58% off, and 86% had the right sign. So rev-vdW-DF2 missed our pass mark (0.2 eV and 25%, with differences under 50% off and 85% right in sign). RPBE met it. Trends between faces are barely tested. No measured case had a halogen, a precursor or a large ligand, or was on Mo or a silicide.", "That check is of clean faces. Among spectators only two values were checked, water's binding among O on Ru and CO's barrier to burning among O on Rh (with 0.44 of a layer, against the measured 0.5), and the mean absolute error was 0.18 eV (20% of the mean size) in rev-vdW-DF2, 0.33 (37%) in r²SCAN+rVV10, 0.18 (21%) in optB88-vdW and 0.27 (30%) in RPBE. These are too few for a pass.", "A lower arrangement may exist. A fragment that is no step's reactant has seldom had such a start.", "Of 161 random states and tops on covered faces, a search twice as long from another seed found one lower by over 0.1 eV for 29 (18%), by 1.12 eV at most, and only a higher one for 25. It found one for 1 of the 2 that had none.", "In 14 random cases with no spin in the narrower cells, VASP's r²SCAN+rVV10 gave the saddles' heights over their two ends within 0.008 eV of this program's on average (1.0% of their mean size), and 0.04 eV at worst."], "outcome": "The top is a saddle that was converged on DFT's forces, with a negative curvature along its mode. DFT relaxations from its two sides gave the structures before and after it. Those could stop at 0.05 eV/Å, so either may be a shelf and no true minimum.", "top_above_the_reactants_eV": {"covered": {"rev-vdW-DF2": 0.4, "r²SCAN+rVV10": 0.6, "optB88-vdW": 0.4, "RPBE": 0.54, "range": "0.20 eV, 41% of their mean size (0.20 eV without RPBE)"}}, "top_above_the_free_molecule_eV": {"covered": {"rev-vdW-DF2": -2.22, "r²SCAN+rVV10": -2.29, "optB88-vdW": -2.4, "RPBE": -1.39, "range": "1.01 eV, 49% of their mean size (0.18 eV without RPBE)", "signs": "agree"}}, "top_above_the_products_eV": {"covered": {"rev-vdW-DF2": 4.62, "r²SCAN+rVV10": 5.06, "optB88-vdW": 4.77, "RPBE": 4.53, "range": "0.53 eV, 11% of their mean size (0.44 eV without RPBE)"}}, "reaction_energy_eV": {"covered": {"rev-vdW-DF2": -4.22, "r²SCAN+rVV10": -4.46, "optB88-vdW": -4.37, "RPBE": -3.99, "range": "0.47 eV, 11% of their mean size (0.24 eV without RPBE)", "signs": "agree"}}, "rates": {"about": "By transition-state theory, at kT/h over the highest in free energy of the top and the two sides, with no tunnelling, diffusion or count of equivalent paths. Where two fragments meet, a constant is per site, and is to be multiplied by both coverages. The adsorbate's atoms vibrate harmonically on a rigid slab, with imaginary modes and those under 50 cm⁻¹ raised to that, which understates the entropy of what is loosely bound. They leave out the layer's own vibrations and the entropy of its arrangements.", "°C": [200, 300, 400], "forward": {"rev-vdW-DF2_zero_point_change_to_the_top_eV": -0.04, "rev-vdW-DF2_prefactor_over_the_top_at_300_°C_per_s": "1.2e+13", "log10_rate_constant_per_s": {"rev-vdW-DF2": [9.2, 9.9, 10.4], "r²SCAN+rVV10": [7.0, 8.1, 8.9], "optB88-vdW": [9.1, 9.9, 10.4], "RPBE": [7.7, 8.7, 9.4], "range": [2.2, 1.8, 1.5], "range_without_RPBE": [2.2, 1.8, 1.5]}}, "backward": {"rev-vdW-DF2_zero_point_change_to_the_top_eV": -0.04, "rev-vdW-DF2_prefactor_over_the_top_at_300_°C_per_s": "9.2e+12", "log10_rate_constant_per_s": {"rev-vdW-DF2": [-35.9, -27.3, -21.3], "r²SCAN+rVV10": [-40.6, -31.2, -24.6], "optB88-vdW": [-37.5, -28.7, -22.4], "RPBE": [-34.9, -26.5, -20.6], "range": [5.7, 4.7, 4.0], "range_without_RPBE": [4.7, 3.9, 3.3]}}, "from_the_gas": {"about": "Of an ideal gas that is trapped at every collision, and then either leaves or takes this step, on 15 sites a nm². It assumes a free way to where the path begins, which may be a ready hole in the layer, so the real chance may be orders of magnitude lower.", "collisions_per_site_and_s_at_10_Pa": [14000.0, 13000.0, 12000.0], "log10_chance_per_collision_if_the_way_in_is_free": {"rev-vdW-DF2": [0.0, 0.0, 0.0], "r²SCAN+rVV10": [0.0, 0.0, 0.0], "optB88-vdW": [0.0, 0.0, 0.0], "RPBE": [0.0, 0.0, 0.0], "range": [0.0, 0.0, 0.0], "range_without_RPBE": [0.0, 0.0, 0.0]}}}, "in_rev-vdW-DF2": {"apart": {"O2*": "O to 2 Si; O to 1 Si", "O*": "O to 2 Si"}, "along_the_path": {"before": {"eV_against_the_top_on_the_structures_mesh": -0.36, "parting_O1–O2_Å": 1.49, "bonded": "O to 1 Si (×2)"}, "top": {"eV_against_the_top_on_the_structures_mesh": 0.0, "parting_O1–O2_Å": 1.87, "bonded": "O to 1 Si (×2)"}, "after": {"eV_against_the_top_on_the_structures_mesh": -4.21, "parting_O1–O2_Å": 2.72, "bonded": "O to 1 Si and 1 W; O to 2 Si"}}, "at_the_top": {"bonds_to_the_slab_Å": {"O1–Si(s)": [1.61], "O2–Si(s)": [1.64]}, "bader_charge_e": -2.06, "bader_charges_e": {"O1": -1.07, "O2": -0.99}, "work_function_eV": {"the_layer_alone": 5.9, "with_it": 6.36}, "wavenumbers_cm-1": "255i 195 228 286 686 762", "to_the_nearest_spectators_Å": ["O1–O(l) 2.54", "O2–O(l) 2.63", "O1–O(l) 2.76"], "structure_Å": "O1 0.00 0.00 0.58; O2 -1.50 -0.69 1.45; Si(s) 0.34 -0.96 -0.67; Si(s) -2.45 -0.77 0.12; O(l) -0.97 2.34 0.83; O(l) -3.97 -1.20 0.71; O(l) 0.42 -2.59 -0.25"}}, "notes": ["On the clean face's lowest proposed path DFT found no saddle, as it only falls towards the products, so there is no top to compare."], "doubts": ["The barrier to getting through the layer from the gas has no estimate here, and may be what limits this step.", "Some of these results are doubtful; see the notes after them."], "notes_on_the_results": {"doubts": ["O2*, with the layer, moves an atom of the slab by about 2.16 Å, so it doesn't simply lie on the face as that was cut.", "On PET-MAD 38 of 112 starts of O2* broke up, so it may split where it reaches the slab, as most of those starts put it in a ready hole in the layer. Its state is only the lowest that stayed whole.", "O*, with the layer, moves an atom of the slab by about 1.73 Å, so it doesn't simply lie on the face as that was cut.", "O* on the clean face moves distant atoms of the slab by up to 0.49 Å, so its energy may include a change of the face itself.", "The top, with the layer, moves an atom of the slab by about 1.64 Å, so it doesn't simply lie on the face as that was cut."]}, "run_times": ["a search for a fragment's layers with the learned potential PET-MAD (113 atoms): 4,256 s on 16 vCPUs (AMD EPYC).", "anneals by molecular dynamics, and relaxations with a learned potential, and not DFT (100 atoms): 118 s on one shared H100.", "relaxations with a learned potential, and not DFT (100 atoms): 2 s on one shared H100.", "rev-vdW-DF2 relaxation of a slab in our DFT code, 3 runs (100 atoms): 112 to 137 s each on 16 vCPUs (AMD EPYC, Intel Xeon).", "rev-vdW-DF2 single point on a slab in our DFT code, with a search for lower electronic states, 4 runs (100 to 102 atoms): 41 to 299 s each on 16 vCPUs (AMD EPYC, Intel Xeon).", "a search for a fragment's poses with the learned potential PET-MAD (86 atoms): 443 s on 16 vCPUs (AMD EPYC).", "a search for a step's saddles with the learned potential PET-MAD, 2 runs (86 to 102 atoms): 1,242 to 1,526 s each on 16 vCPUs (AMD EPYC, Intel Xeon).", "a search for a fragment's poses among spectators with the learned potential PET-MAD (102 atoms): 876 s on 16 vCPUs (Intel Xeon).", "rev-vdW-DF2 search for a saddle and its ends in our DFT code, with the learned potential PET-MAD choosing the steps (102 atoms): 738 s on 16 vCPUs (AMD EPYC).", "r²SCAN+rVV10 single point on a slab in our DFT code, with a search for lower electronic states, 2 runs (100 to 102 atoms): 131 to 231 s each on 16 vCPUs (AMD EPYC, Intel Xeon).", "optB88-vdW single point on a slab in our DFT code, with a search for lower electronic states, 2 runs (100 to 102 atoms): 66 to 82 s each on 16 vCPUs (Intel Xeon).", "RPBE single point on a slab in our DFT code, with a search for lower electronic states, 2 runs (100 to 102 atoms): 38 to 44 s each on 16 vCPUs (AMD EPYC).", "rev-vdW-DF2 force constants of an adsorbate by finite differences in our DFT code (102 atoms): 219 s on 16 vCPUs (Intel Xeon)."]}